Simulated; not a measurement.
{"formula": "KZn4(BO3)3", "space_group": "P2/c", "property": "an insulator's gap by GW with its levels iterated, and r²SCAN's screening held", "method": {"name": "evGW₀, starting from the crystal as relaxed in r²SCAN", "program": "VASP 6.6.1; our DFT code", "as_run": ["evGW₀, by VASP on top of our DFT code's G₀W₀, on the structure that r²SCAN relaxed in our DFT code, without spin–orbit coupling or phonons. The levels in G are iterated, while the orbitals and the screening stay r²SCAN's. G₀W₀'s gap includes the effect of the self-energy's off-diagonal terms."], "by_quantity": ["band gap, least direct gap: evGW₀"], "in_general": "The quasiparticle levels are put back into the Green's function until they reproduce themselves, while the orbitals and the screening stay r²SCAN's. That suits s and p semiconductors, and fails where r²SCAN's bands are poor. Spin–orbit coupling and phonons are left out. On nine simple solids it missed measured gaps, with phonons' effect removed, by 0.1 eV on average and 0.4 at worst. Those tests extrapolated the basis, where this calculation takes our DFT code's correction for it, and their errors needn't hold where compact d or f levels form a band edge. None of these tests had the self-energy's off-diagonal terms. Our DFT code calculates the first step and VASP the further cycles. Our own scripts extrapolate the first step in k-points, apply our DFT code's correction for the incomplete basis and the effect of its off-diagonal terms, add the cycles' change, and interpolate onto denser bands."}, "caution": "Some of these results are doubtful; see the notes after them.", "values": {"band_gap_by_evGW₀_in_eV": 6.5, "least_direct_gap_by_evGW₀_in_eV": 6.55}, "structure": {"cell": {"a": 6.891, "b": 4.99, "c": 12.508, "beta": 92.81}, "sites": [["K", "2e", 0, 0.2012, 0.25], ["Zn", "4g", 0.208, 0.337, 0.5601], ["Zn", "4g", 0.4881, 0.1515, 0.1231], ["B", "2f", 0.5, 0.6557, 0.25], ["B", "4g", 0.1868, 0.1507, 0.9502], ["O", "2f", 0.5, 0.3793, 0.25], ["O", "4g", 0.039, 0.2497, 0.8882], ["O", "4g", 0.2576, 0.1091, 0.4337], ["O", "4g", 0.2742, 0.2943, 0.0347], ["O", "4g", 0.4072, 0.2066, 0.6674]], "relaxed_in": "r²SCAN", "starting_structure": "a measured one from the Crystallography Open Database"}, "notes_on_the_results": {"notes": ["evGW₀, by VASP on top of our DFT code's G₀W₀, on the structure that r²SCAN relaxed in our DFT code, without spin–orbit coupling or phonons. The levels in G are iterated, while the orbitals and the screening stay r²SCAN's. G₀W₀'s gap includes the effect of the self-energy's off-diagonal terms.", "Band gap by evGW₀: 6.50 eV, indirect, from the zone-boundary point k = (0.5, 0.5, 0) to Γ. The least direct gap is 6.55 eV, at Γ. Other k-points, in another valley or along a flat band, lie so near an edge in energy that whether the gap is direct is too close to tell. Taken at face value, the valence band is about as high at the zone-boundary point k = (0.5, 0.5, −0.5) as at the zone-boundary point k = (0.5, 0.5, 0). Here k is in the reciprocal axes of the conventional cell.", "Between the two edge states r²SCAN gives a gap of 3.43 eV, one step of GW from it gives 6.07 and evGW₀ gives 6.50.", "One step keeps only the share Z of the correction, 0.79 at the top and 0.86 at the bottom.", "Convergence: the first step is our DFT code's, extrapolated in its k-mesh, and with that program's own correction for its incomplete basis, which VASP's cycles lack. The first step also has the self-energy's off-diagonal terms, which let the bands mix and change its gap by −0.06 eV. The cycles lack those too. What the cycles add to it is VASP's, on 4 k-points with the screening cut off at 100 eV. The numerical error is about ±0.30 eV, its largest part from the first step. That error's share from the basis isn't measured for this crystal, but is taken as 40% of G₀W₀'s correction for it, and at least 0.25 eV, with more for the cycles.", "The compact d levels of Zn converge very slowly with the basis in GW, so where they form a band edge, the gap rests on our DFT code's correction for that basis, and may be off by a few tenths of an eV. But its accuracy isn't established for Zn, where the error may be larger. Where r²SCAN mixes Zn's filled 3d levels into the valence top, the off-diagonal terms can undo part of that and raise the top, though no second code has checked by how much. The weights Z, the gaps between the same states and any remark on the bands' order are for the states before they mix.", "The self-energy's off-diagonal terms, which G₀W₀ usually leaves out, are included here. They change its band gap by −0.06 eV, and that figure may be off by an amount that isn't measured for this crystal."], "on_the_method": {"caveats": ["The compact d levels of Zn converge very slowly with the basis in GW, so where they form a band edge, the gap rests on our DFT code's correction for that basis, and may be off by a few tenths of an eV. But its accuracy isn't established for Zn, where the error may be larger.", "The self-energy's off-diagonal terms, which G₀W₀ usually leaves out, are included here. They change its band gap by −0.06 eV, and that figure may be off by an amount that isn't measured for this crystal.", "The numerical error is about ±0.30 eV, its largest part from the first step. That error's share from the basis isn't measured for this crystal, but is taken as 40% of G₀W₀'s correction for it, and at least 0.25 eV, with more for the cycles."], "uncertainty_of_the_calculation": {"band gap": "0.3 eV"}}}, "run_times": {"this_calculation": ["Our DFT code, G₀W₀@r²SCAN quasiparticle energies with their ground state, 2 runs (34 atoms, 1,096 bands, 100 eV screening cutoff): 18 s (8 k-points) and 34 s (16 k-points) on 16 vCPUs (AMD EPYC).", "Our DFT code, G₀W₀@r²SCAN quasiparticle energies without the basis correction, with their ground state (34 atoms, 16 k-points, 1,096 bands, 100 eV screening cutoff): 2.6 min on 4 vCPUs (Intel Xeon).", "Our DFT code, G₀W₀@r²SCAN quasiparticle energies with the basis correction, with their ground state (34 atoms, 16 k-points, 672 bands, 100 eV screening cutoff): 2.9 min on 4 vCPUs (Intel Xeon).", "Our DFT code, G₀W₀@r²SCAN quasiparticle energies with the basis correction and off-diagonal terms, with their ground state (34 atoms, 16 k-points, 672 bands, 100 eV screening cutoff): 5.2 min on 4 vCPUs (Intel Xeon).", "Our DFT code, r²SCAN single point with band energies (34 atoms, 24 k-points, bands at 6 k-points): 5 s on 16 vCPUs (AMD EPYC).", "Our DFT code, r²SCAN single point with band energies (34 atoms, 24 k-points, bands at 1 k-point): 8 s on 4 vCPUs (AMD EPYC)."]}}